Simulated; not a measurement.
{"formula": "Zr2RhPt3Si4", "space_group": "P-4m2", "property": "optical response and colour of a metal", "method": {"name": "r²SCAN", "program": "dft", "known_error": "In our tests on 21 metals, its reflectance near 633 nm missed the measured one by 4 percentage points in the median, but by 19 to 28 in copper, TiN and AuAl₂, and in an earlier test by 38 in VN."}, "notes": ["The spectrum is that of independent particles, without local fields or spin–orbit coupling. The free electrons' damping isn't calculated, but taken as 0.1 eV. The transitions between bands are smeared by 0.1 eV, and their lifetimes, which would smooth peaks and dips, are left out.", "A reflectance is a flat surface's at normal incidence, and the colour is that of its mirror reflection in daylight. They and ε are means over polarisations. The film is free-standing and has that mean ε, and the sunlight is AM1.5G. The sphere is far smaller than the wavelength, and a value for a range is a mean over photon energy.", "The lowest plasmon is taken as the first energy at which ε₁ rises through zero with an ε₂ under 2, or under 5 if that zero is sharp. The strongest peak of energy loss can lie far higher. Over 8 eV ε₁ often grazes zero, so the plasmon can be many eV wide, and another zero could have counted. Its energy hasn't been tested against measurement."], "values": {"unscreened_plasma_energy_of_free_electrons_eV": 2.57, "least_unscreened_plasma_energy_over_polarisations_eV": 2.03, "polarisation_of_plasmon_and_onset": "across c", "lowest_plasmon_eV": 20.41, "interband_onset_eV": null, "reflectance_percent": {"450 nm": 52, "550 nm": 52, "633 nm": 52, "650 nm": 51}, "permittivity_at_633_nm": {"ε1": 10, "ε2": 23}, "interband_ε2": {"0.5 eV": 15, "0.75 eV": 24, "1 eV": 22, "1.25 eV": 25, "1.5 eV": 28, "2 eV": 24, "3 eV": 17, "5 eV": 8.5}, "colour_CIELAB": {"L*": 77, "a*": 1, "b*": 0, "C*": 1}, "sunlight_absorbed_by_an_opaque_piece_percent": 48, "daylight_through_a_10_nm_film_percent": 20, "width_of_hyperbolic_range_eV": 0.0, "absorption_of_a_small_sphere_in_water_um2_per_um3": {"400 to 700 nm": 11, "700 to 1350 nm": 3.4}, "mean_interband_ε2_from_800_to_2500_nm": 23}, "structure": {"cell": {"a": 3.867, "c": 10.641}, "sites": [["Zr", "2g", 0, 0.5, 0.223], ["Rh", "1a", 0, 0, 0], ["Pt", "1b", 0.5, 0.5, 0], ["Pt", "2g", 0, 0.5, 0.6386], ["Si", "1c", 0.5, 0.5, 0.5], ["Si", "1d", 0, 0, 0.5], ["Si", "2g", 0, 0.5, 0.8601]], "relaxed_in": "r²SCAN", "starting_structure": "a calculated one from the Alexandria database"}, "ground_state": {"method": "r²SCAN", "program": "dft", "energy_above_hull_meV_per_atom": 49, "magnetic_order": "none"}, "notes_on_the_results": {"notes": ["The free electrons' plasma energy is 2.57 eV (2.8 across c and 2.0 along c). The plasmon is given for light polarised across c, where the crystal conducts best. That polarisation's ε₁ first rises through zero at 0.48 eV, but with an ε₂ of 18 that is too damped to count as a plasmon. The lowest zero that is sharp, or has little loss, is the plasmon at 20.41 eV.", "Up to 8 eV, the mean ε₂ of the transitions between bands has local peaks of 26 at 0.9 eV and 28 at 1.4 eV. For light polarised across c, the ε₂ of the transitions between bands is already over 1 at 0.3 eV, the lowest energy that is looked at, so no onset is given. A clear window, in which it stays under 1 just above the plasmon, is looked for only where the plasmon lies under 5 eV.", "The absorption of a small sphere of it in water has no strong, clear peak between 0.5 and 5 eV, but rises to 49 μm² per μm³ by 5 eV. The sphere's plasmon needs ε₁ near −3.5 and a small ε₂.", "From 3.57 eV to 4.55 eV, ε₁ is negative for one polarisation and positive for another, and that is the widest of several such stretches. But to count as hyperbolic it has to be larger in size than ε₂ in both, and no such range is 0.05 eV wide. Within that stretch it comes nearest at 4.32 eV, where ε is −1.2 + 9.9i across c and 1.4 + 10i along c."]}, "run_times": {"this_property": ["r²SCAN single point with independent-particle optics (10 atoms, 384 k-points, 192-point k-mesh for the optics, 135 bands, k·p interpolation between the k-points): 86 s on 4 vCPUs (AMD EPYC)."]}}